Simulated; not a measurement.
{"title": "Selective deposition: a molecule's loss from a full layer of PhSH [benzenethiol] on amorphous HfO₂ with 6.7 OH per nm², by heat", "notation": "A star marks what is bound to the surface. Where an atom or a bond is called the face's, it may be the layer's.", "scope": "Only a few sorts of loss were searched, and “the by-product” is whatever leaves the layer. The molecule's going back as it came isn't among them. A step that takes a proton of the face's was tried only for a molecule with one nearby. No other isomer of what leaves was searched.", "series": [{"series": "Selective deposition: a molecule's loss from a layer of PhSH [benzenethiol] on each surface, by heat", "what_changes": "the surface"}, {"series": "Selective deposition: a molecule's loss from a layer of each inhibitor on amorphous HfO₂ with 6.7 OH per nm², by heat", "what_changes": "the inhibitor"}], "method": {"slab": "The slab was cut from a glass that the learned potential PET-MAD-S 1.6 quenched from the melt, and that r²SCAN+rVV10 relaxed to zero stress. Its lower part is held, and carries three split water molecules. That potential placed the water, and annealed the slab, and r²SCAN+rVV10 then chose among several forms. It carries a layer of C₆H₅S from PhSH, held by S–Hf bonds, in place of some of the face's OH (PhSH + OH* → C₆H₅S* + H₂O), with 5 in the cell, or 4.2 per nm². Learned potentials proposed that packing, and it's full by our own criterion. For each sort of loss up to three molecules were tried, from the half that the potential finds better held (or the nearest pairs, for a disulfide), and the easiest is given. A weaker one may go sooner, and the last ones later. For this record DFT relaxed all but the 49 held atoms of the slab's 155 (Hf₂₈C₃₀H₃₄S₅O₅₈), in a periodic cell of 11.05 by 10.82 Å at 92° (1.19 nm²) that is 32.5 Å high.", "dft": "Plane-wave PAW DFT, with a cutoff of 540 eV (around which the plane waves fade out), the Γ point alone, Gaussian smearing of 0.01 eV and a dipole correction. Each gas is one molecule in a box, at the same cutoff. Structures were converged on r²SCAN+rVV10's own forces, to 0.03 eV/Å unless a doubt says otherwise, by our optimiser, in which a learned potential only chooses the next point. Each energy is then a single point with a search for lower electronic states, magnetic ones included. The values in HSE06-D3(BJ), optB88-vdW, rev-vdW-DF2 and ωB97M-V are such single points on r²SCAN+rVV10's structures, and not those methods' own minima or saddles.", "search_for_reactions": "The sorts of reaction were chosen by rule, from the molecule's groups and the face's sites. Each was searched with the potential PET-MAD (PET-MAD-S 1.6, learned from r²SCAN without spin), with D3(BJ) added, from many conformers at a few sites of each kind, by climbing from half-made bonds and by driving them. DFT followed the likeliest paths of the likeliest sorts, going by their tops and by how firmly their products are held. A product is its own path's, and a lower one may lie at another site. A saddle has a negative curvature in DFT, and was followed down on both sides. No barrier was searched for between the layer and a path's own start. A lower path, or another reaction altogether, may exist.", "warnings": "The optimiser's points go through the program's interface for dynamics, which can warn of a trajectory's energy whenever the search jumps to an unrelated structure. A real change of electronic state at a given structure shows against its single point, and is then listed as a doubt.", "states": "All of these are r²SCAN+rVV10's, unless a key names another method. An atom's number is its place in the cell, and a bonded neighbour is any atom within about 1.3 times the sum of the covalent radii, which at a saddle can be a mere contact. Energies count from the surface before the step, with any arriving gas far away. An imaginary wavenumber is from DFT's curvature along a direction that the optimiser's model gave, so its size is a lower limit. A slab's gap and edges are those of the whole thin slab at its k-points, surface states and underside included, so they aren't the material's own. Where a molecule has no bound empty level, its LUMO is a state of its box. The dipole is the whole cell's, and is positive where its positive end is on top. Lists of vibrations hold the other atoms still, and so can give a smaller imaginary one. Positions are those of the molecule and the atoms that hold it, with the vacuum along +z."}, "known_errors": ["This method's transition states missed our check against measurements: r²SCAN+rVV10 put 18 of 19, mostly of small molecules on silicon and metals, lower against the gas than experiments do, and was off by 0.38 eV on average (76% of their mean size, or 3.7 decades in a rate at 250 °C), and rev-vdW-DF2 by 0.30 eV (59%). A second check judged r²SCAN+rVV10's mean errors by pass marks that we fixed beforehand. Its measurements are mostly of small molecules, and its desorptions mostly of weakly bound ones, near 200 K. The 55 free-energy barriers to desorption from metals were 22% off, mostly too high, which passes, but is no better than guessing one value for all (rev-vdW-DF2 was 30% off, mostly too low, and misses). Without Au and Ag r²SCAN+rVV10's error is 32%, which would miss. The 31 on bare oxides and graphite were 18% off, which passes (rev-vdW-DF2 was 29% off, and misses). The 20 prefactors of desorption were 1.5 decades off, mostly too high, which only just passes, but is no better than guessing one value for all. The 16 free-energy barriers to a first reaction on metals were 26% off, mostly too low, which misses (rev-vdW-DF2 was 26% off, mostly too low, and misses). The 14 free-energy barriers to a layer's decomposition on metals were 51% off, mostly too high, which misses, and is no better than guessing one value for all (rev-vdW-DF2 was 50% off, and misses). The worst was four times too high, in a perfect layer that left its fragments no free site, and 3 more layers gave no value. The 10 chances that a precursor reacts at a collision were 4.2 decades off, too high in 8, which misses, and is no better than guessing one value for all (rev-vdW-DF2 was 4.0 decades off, too high in 8, and misses). About half of those references are our estimates from the dose that saturates a face, whereas the calculation is for its best site. The 12 chances that H₂ or CH₄ reacts at a collision with a metal were 1.6 decades off, too high in 12, which passes (rev-vdW-DF2 was 1.0 decades off, too high in 10, and passes). The 43 full layers' densities were 27% off, which misses. On metals the outcome was right for 42 of 43 molecules that react on heating, and 18 of 27 that leave whole, which misses. Another 5 of its slowest cases hadn't ended. No rate was checked for a precursor of Mo, Ru or Hf, on a native oxide, or for any precursor on a layer.", "Outside the rates, energies are electronic ones, extrapolated to no smearing, with no zero-point, thermal or entropy terms and no spin–orbit coupling. They hold for this slab and coverage, and the slab's size wasn't varied for this case.", "The layer is one small, perfect patch, and its neighbours' rearranging adds noise to every energy. A molecule beside a gap, a step or an earlier loss may go much sooner. One that has made further bonds to the face or to its neighbours, which this layer leaves out, may go much later.", "These are calculated steps on ideal slabs, and no forecast of whether or where a film grows, even where the methods agree. A rule that we built on such steps called 22 of 50 published cases of selective deposition rightly (44%), where always saying “no selectivity” gets 25."], "doubts": ["This is one patch of 1.2 nm² of one glass, whose sites differ from each other and from other patches'.", "Some of these results are doubtful; see the notes after them."], "reactions": [{"sort": "leaving with a proton of the face's", "equation": "C₆H₅S* + H* → PhSH", "reacting_bonds": {"where_the_path's_search_began": "with the proton of an OH bonded to three Hf, for the second molecule that was tried", "bonds_to_form": ["H93–S108"], "bonds_to_break": ["O92–H93"], "bonds_free_to_break_or_stay": ["S108–Hf55"]}, "outcome": "One saddle was found on the path.", "values": [{"quantity": "energy of the highest saddle, from the surface before it", "eV": {"r²SCAN+rVV10": 0.54, "HSE06-D3(BJ)": 0.64, "optB88-vdW": 0.5, "rev-vdW-DF2": 0.46, "ωB97M-V": 0.77}, "agreement": "The slab's 5 methods with dispersion agree on the sign, and span 0.31 eV, or 57% of r²SCAN+rVV10's value."}, {"quantity": "reaction energy with all the products on the surface, from the surface before it", "eV": {"r²SCAN+rVV10": 0.23, "HSE06-D3(BJ)": 0.32, "optB88-vdW": 0.13, "rev-vdW-DF2": 0.14, "ωB97M-V": 0.29}, "agreement": "The slab's 5 methods with dispersion agree on the sign, and span 0.19 eV, or 83% of r²SCAN+rVV10's value."}, {"quantity": "reaction energy with the by-product in the gas, from the surface before it", "eV": {"r²SCAN+rVV10": 1.46, "HSE06-D3(BJ)": 1.68, "optB88-vdW": 1.48, "rev-vdW-DF2": 1.24, "ωB97M-V": 1.69}, "agreement": "The slab's 5 methods with dispersion agree on the sign, and span 0.45 eV, or 31% of r²SCAN+rVV10's value."}, {"quantity": "desorption energy of the by-product, which includes the surface's relaxation afterwards, with no barrier searched for", "eV": {"r²SCAN+rVV10": 1.23, "HSE06-D3(BJ)": 1.36, "optB88-vdW": 1.35, "rev-vdW-DF2": 1.1, "ωB97M-V": 1.4}, "agreement": "The slab's 5 methods with dispersion agree on the sign, and span 0.30 eV, or 24% of r²SCAN+rVV10's value."}], "states": [{"state": "the path's start", "is": "a minimum", "energy_eV": 0.0, "lengths_Å": {"H93–S108": 2.88, "O92–H93": 0.97, "S108–Hf55": 2.55}}, {"state": "the saddle", "is": "a saddle", "energy_eV": 0.54, "lengths_Å": {"H93–S108": 1.55, "O92–H93": 1.36, "S108–Hf55": 2.72}, "angles_deg": {"O92–H93–S108": 151, "Hf55–S108–H93": 60}, "imaginary_wavenumber_per_cm": 835, "bonded_neighbours_Å": {"Hf55": "O80 1.99, O70 2.04, O72 2.11, O92 2.22, S144 2.52, S108 2.72, S120 2.94", "O92": "Hf78 2.15, Hf55 2.22, Hf74 2.27", "H93": "S108 1.55", "S108": "H93 1.55, C109 1.77, Hf55 2.72"}, "bader_charges_e": {"Hf55": 2.56, "O92": -1.31, "H93": 0.38, "S108": -0.35}, "gap_eV": {"r²SCAN+rVV10": 3.47, "HSE06-D3(BJ)": 4.25}, "dipole_e_Å": 0.38}, {"state": "the path's end", "is": "a minimum", "energy_eV": 0.23, "lengths_Å": {"H93–S108": 1.36, "O92–H93": 2.7, "S108–Hf55": 2.78}, "bonded_neighbours_Å": {"Hf55": "O80 2.00, O70 2.05, O92 2.06, O72 2.11, S144 2.54, S108 2.78, S120 3.16", "O92": "Hf55 2.06, Hf78 2.10, Hf74 2.24", "H93": "S108 1.36", "S108": "H93 1.36, C109 1.78, Hf55 2.78"}, "bader_charges_e": {"Hf55": 2.57, "O92": -1.32, "H93": 0.07, "S108": -0.07}, "gap_eV": {"r²SCAN+rVV10": 3.42, "HSE06-D3(BJ)": 4.17}, "dipole_e_Å": 0.6}, {"state": "the surface after the step", "is": "a minimum", "bonded_neighbours_Å": {"Hf55": "O80 1.97, O70 2.04, O92 2.06, O72 2.11, S144 2.54, S120 2.93", "O92": "Hf55 2.06, Hf78 2.11, Hf74 2.22"}, "bader_charges_e": {"Hf55": 2.57, "O92": -1.31}, "gap_eV": {"r²SCAN+rVV10": 3.23, "HSE06-D3(BJ)": 3.98}, "band_edges_from_the_vacuum_eV": {"r²SCAN+rVV10": {"highest_filled": -5.17, "lowest_empty": -1.95}, "HSE06-D3(BJ)": {"highest_filled": -5.54, "lowest_empty": -1.56}}, "dipole_e_Å": 0.28}, {"state": "the leaving gas", "is": "a molecule of C₆H₆S", "lengths_Å": {"H93–S108": 1.34}, "bonded_neighbours_Å": {"H93": "S108 1.34", "S108": "H93 1.34, C109 1.76"}, "bader_charges_e": {"H93": -0.04, "S108": 0.1}, "homo_lumo_gap_eV": {"r²SCAN+rVV10": 4.36, "HSE06-D3(BJ)": 5.11}}], "vibrations_at_its_top": {"method": "r²SCAN+rVV10, harmonic, with imaginary wavenumbers written as negative", "moving_atoms": "C6H6OS", "zero_point_energy_less_the_reactants_eV": -0.15, "wavenumbers_per_cm": [3186, 3170, 3167, 3156, 3151, 1617, 1610, 1506, 1471, 1363, 1346, 1295, 1203, 1179, 1110, 1103, 1082, 1050, 1018, 1007, 982, 917, 852, 758, 711, 708, 628, 613, 490, 431, 415, 413, 363, 335, 234, 181, 136, 128, 77, 61, 47, -820]}, "positions_Å": {"the saddle": "Hf55 4.37 4.98 16.96; O70 5.73 5.67 15.61; O72 5.60 3.28 17.16; Hf74 4.69 1.76 15.98; Hf78 1.94 3.38 15.16; O80 3.19 5.31 15.39; O92 3.14 3.14 16.92; H93 3.29 3.31 18.26; S108 3.92 4.05 19.48; C109 2.46 4.68 20.25; C110 1.25 4.85 19.57; C111 0.15 5.33 20.25; C112 0.22 5.62 21.61; C113 1.42 5.45 22.28; C114 2.54 4.99 21.61; H115 1.18 4.62 18.51; H116 -0.78 5.52 19.71; H117 -0.65 6.00 22.13; H118 1.49 5.69 23.34; H119 3.49 4.87 22.13; S120 6.85 6.30 17.82; S144 3.13 7.08 17.64", "the surface after the step": "Hf55 4.30 4.94 16.88; O70 5.71 5.64 15.58; O72 5.61 3.32 17.21; Hf74 4.68 1.81 15.99; Hf78 1.95 3.37 15.15; O80 3.19 5.34 15.31; O92 3.19 3.21 16.85; S120 6.64 6.46 17.80; S144 2.62 6.50 17.97"}}], "rates": {"about": "Rates are by transition-state theory, from each named method's energies on r²SCAN+rVV10's structures, with a value for each temperature. The spread is the range of the methods' logarithms. rev-vdW-DF2 and optB88-vdW are close kin, so their agreement shows little. Gases are ideal, with their translation, rigid rotation, symmetry number and spin. Calculated vibrations are r²SCAN+rVV10's harmonic ones, of the whole molecule and of the surface's light atoms that it engages. A small imaginary one counts as real, and any under 50 cm⁻¹ is raised to that. Every site is taken to cover 0.2 nm², to match the calculated one, to ignore its neighbours and to trap each molecule that strikes it while it's empty. Desorption follows from that by detailed balance. “At once” marks a constant over kT/h, about 10¹³ s⁻¹, where this theory fails and no spread is given. A reaction's rate is how fast an unreacted site is converted for good, if that were its only reaction. A layer's group that leaves as a molecule counts as lost only once it's in the gas. Tunnelling, other conformers and a weakly bound molecule's free gliding are left out, so the spread isn't the whole error. These are single steps on an ideal face, and not rates of growth.", "celsius": [150, 250, 350, 450], "reactions": [{"equation": "C₆H₅S* + H* → PhSH", "vibrations": "calculated", "over_its_transition_state": {"log10_prefactor_per_second_at_250_C": 13.0, "arrhenius_activation_energy_eV_at_250_C": {"r²SCAN+rVV10": 0.41, "rev-vdW-DF2": 0.33, "optB88-vdW": 0.37, "HSE06-D3(BJ)": 0.51, "ωB97M-V": 0.64}, "log10_rate_constant_per_second": {"r²SCAN+rVV10": [8.1, 9.0, 9.6, 10.1], "rev-vdW-DF2": [9.1, 9.8, 10.3, 10.7], "optB88-vdW": [8.5, 9.4, 10.0, 10.4], "HSE06-D3(BJ)": [6.9, 8.1, 8.8, 9.4], "ωB97M-V": [5.4, 6.8, 7.8, 8.5], "spread": [3.7, 3.0, 2.5, 2.2]}}, "log10_reverse_rate_constant_per_second": {"r²SCAN+rVV10": [9.9, 10.5, 10.8, 11.1], "rev-vdW-DF2": [9.9, 10.4, 10.8, 11.1], "optB88-vdW": [9.2, 9.9, 10.3, 10.7], "HSE06-D3(BJ)": [9.8, 10.4, 10.8, 11.1], "ωB97M-V": [8.0, 8.9, 9.5, 10.0], "spread": [1.9, 1.6, 1.3, 1.1]}, "desorption_of_its_by_product": {"log10_prefactor_per_second_at_250_C": 18.1, "arrhenius_activation_energy_eV_at_250_C": {"r²SCAN+rVV10": 1.12, "rev-vdW-DF2": 0.98, "optB88-vdW": 1.24, "HSE06-D3(BJ)": 1.25, "ωB97M-V": 1.28}, "log10_rate_constant_per_second": {"r²SCAN+rVV10": [4.7, 7.3, 9.0, 10.2], "rev-vdW-DF2": [6.3, 8.6, 10.1, 11.2], "optB88-vdW": [3.3, 6.1, 8.0, 9.4], "HSE06-D3(BJ)": [3.2, 6.1, 8.0, 9.3], "ωB97M-V": [2.7, 5.7, 7.7, 9.1], "spread": [3.6, 2.9, 2.4, 2.1]}}, "log10_rate_per_site_per_second": {"r²SCAN+rVV10": [2.9, 5.8, 7.8, 9.1], "rev-vdW-DF2": [5.5, 7.9, 9.4, 10.4], "optB88-vdW": [2.6, 5.5, 7.5, 8.9], "HSE06-D3(BJ)": [0.2, 3.7, 6.0, 7.7], "ωB97M-V": [0.1, 3.6, 6.0, 7.6], "spread": [5.4, 4.3, 3.4, 2.8]}}]}, "notes_on_the_results": {"doubts": ["The layer is crowded, in that its weakest molecule gains 0.7 eV less than a lone one in r²SCAN+rVV10. Any one molecule's loss can relieve that, so a fast loss may only thin the layer."]}, "run_times": ["r²SCAN+rVV10 relaxation, with the learned potential PET-MAD choosing the steps, 2 runs (142 to 155 atoms): 83 to 257 s each on 16 vCPUs (AMD EPYC).", "r²SCAN+rVV10 single point, with a search for lower electronic states, 7 runs (142 to 155 atoms): 195 to 722 s each on 16 vCPUs (AMD EPYC, Intel Xeon).", "search for the step's paths with the learned potential PET-MAD and D3(BJ) (155 atoms): 1,400 s on 32 vCPUs (AMD EPYC).", "r²SCAN+rVV10 search for saddles and their ends in the DFT code, with the learned potential PET-MAD choosing the steps (155 atoms): 627 s on 16 vCPUs (AMD EPYC).", "r²SCAN+rVV10 relaxation of a molecule in the DFT code, with the learned potential PET-MAD choosing the steps (13 atoms): 74 s on 8 vCPUs (Intel Xeon).", "r²SCAN+rVV10 single point of a molecule in the DFT code, with a search for lower electronic states (13 atoms): 119 s on 8 vCPUs (Intel Xeon).", "rev-vdW-DF2 single point of a molecule in the DFT code, with a search for lower electronic states (13 atoms): 126 s on 8 vCPUs (Intel Xeon).", "optB88-vdW single point of a molecule in the DFT code, with a search for lower electronic states (13 atoms): 60 s on 8 vCPUs (Intel Xeon).", "HSE06-D3(BJ) single point of a molecule in the DFT code, with a search for lower electronic states (13 atoms): 177 s on 8 vCPUs (Intel Xeon).", "ωB97M-V single point of a molecule in the DFT code, with a search for lower electronic states (13 atoms): 242 s on 8 vCPUs (Intel Xeon).", "rev-vdW-DF2 single point, with a search for lower electronic states (155 atoms): 76 s on 16 vCPUs (AMD EPYC).", "optB88-vdW single point, with a search for lower electronic states (155 atoms): 726 s on 16 vCPUs (Intel Xeon).", "HSE06-D3(BJ) single point, with a search for lower electronic states (155 atoms): 24 s on one H100.", "ωB97M-V single point, with a search for lower electronic states (155 atoms): 51 s on one H100.", "rev-vdW-DF2 single points on 3 structures in the DFT code, with a search for lower electronic states (155 atoms): 1,449 s on 16 vCPUs (Intel Xeon).", "optB88-vdW single points on 3 structures in the DFT code, with a search for lower electronic states (155 atoms): 207 s on 16 vCPUs (Intel Xeon).", "HSE06-D3(BJ) single points on 3 structures in the DFT code, with a search for lower electronic states (155 atoms): 70 s on one H100.", "ωB97M-V single points on 3 structures in the DFT code, with a search for lower electronic states (155 atoms): 155 s on one H100.", "r²SCAN+rVV10 force constants by finite differences in the DFT code, 4 runs (142 to 155 atoms): 108 to 2,011 s each on 16 vCPUs (AMD EPYC, Intel Xeon).", "r²SCAN+rVV10 force constants by finite differences in the DFT code (13 atoms): 542 s on 8 vCPUs (Intel Xeon)."]}